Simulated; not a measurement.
{"formula": "CuMgP2O7", "space_group": "C2", "property": "Bader charges", "method": {"name": "r²SCAN+U (U = 3 eV on Cu), with Bader's analysis of the density", "program": "our DFT code", "known_error": "In our tests on over 100 crystals, our DFT code's and VASP's mean charges of an element differed by 0.01 e in the median, and by about 0.3 e at most, in perchlorates, where our DFT code's match a calculation with all the electrons."}, "notes": ["Sites are numbered by element in the order of the structure's list, and are given only where an element's atoms differ by 0.05 e or more.", "A Bader charge is not an oxidation state: in a salt it's usually smaller, and in an alloy it also counts how the atoms share the space.", "Our own script averages the atoms' charges, and gives any maximum of the density on a bond between two like atoms of a non-metal or metalloid to those atoms.", "The remaining notes are on the crystal's structure and ground state.", "In our tests on ten oxides and oxychlorides of divalent Cu, the gap in r²SCAN with a U missed measured ones by 0.4 eV on average, and was from 1.0 too narrow to 0.4 too wide.", "r²SCAN+U can choose the wrong magnetic order, or give one to a crystal that really has none."], "caution": "The crystal's structure or ground state is in some doubt; see the notes after the results.", "structure": {"cell": {"a": 6.589, "b": 8.199, "c": 4.535, "beta": 106.22}, "sites": [["Cu", "2a", 0, 0, 0], ["Mg", "2a", 0, 0.3759, 0], ["P", "4c", 0.2093, 0.6977, 0.4078], ["O", "2b", 0, 0.7373, 0.5], ["O", "4c", 0.1198, 0.1883, 0.2837], ["O", "4c", 0.1947, 0.5405, 0.2355], ["O", "4c", 0.2305, 0.8465, 0.2124]], "relaxed_in": "r²SCAN+U (U = 3 eV on Cu)", "starting_structure": "a calculated one from the Open Quantum Materials Database"}, "values": {"mean_charges_e": {"Cu": 1.35, "Mg": 1.78, "P": 3.9, "O": -1.56}, "charges_of_unlike_sites_e": {"O1": -1.64, "O2": -1.54, "O3": -1.59, "O4": -1.52}, "mean_basin_volumes_Å3": {"Cu": 10.1, "Mg": 4.7, "P": 2.7, "O": 13.9}}, "ground_state": {"method": "r²SCAN+U", "program": "our DFT code", "energy_above_hull_meV_per_atom": 21, "magnetic_order": "antiferromagnetic"}, "notes_on_the_results": {"notes": ["The remaining notes are on the crystal's structure and ground state.", "The crystal lies 21 meV per atom above another structure of this formula, one from the Materials Project in space group P-1."]}, "run_times": {"this_property": ["Our DFT code, r²SCAN+U single point with Bader charges (22 atoms, 180 k-points, spin-polarised): 40 s on 16 vCPUs (AMD EPYC)."]}}